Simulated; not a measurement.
{"formula": "MnNi5", "space_group": "Amm2", "property": "Bader charges", "method": {"name": "r²SCAN, with Bader's analysis of the density", "program": "our DFT code", "known_error": "In our tests on over 100 crystals, our DFT code's and VASP's mean charges of an element differed by 0.01 e in the median, and by about 0.3 e at most, in perchlorates, where our DFT code's match a calculation with all the electrons."}, "notes": ["Sites are numbered by element in the order of the structure's list, and are given only where an element's atoms differ by 0.05 e or more.", "A Bader charge is not an oxidation state: in a salt it's usually smaller, and in an alloy it also counts how the atoms share the space.", "Our own script averages the atoms' charges, and gives any maximum of the density on a bond between two like atoms of a non-metal or metalloid to those atoms.", "Electrons between the atoms, as in an electride, count as an atom's unless the density has a maximum there.", "The remaining notes are on the crystal's structure and ground state.", "r²SCAN can give a metal moments that are too large, or that the real one lacks, and can choose the wrong order."], "caution": "The crystal's structure or ground state is in some doubt; see the notes after the results.", "structure": {"cell": {"a": 4.048, "b": 2.542, "c": 12.86}, "sites": [["Mn", "2a", 0, 0, 0], ["Ni", "2a", 0, 0, 0.3315], ["Ni", "2a", 0, 0, 0.6689], ["Ni", "2b", 0.5, 0, 0.1163], ["Ni", "2b", 0.5, 0, 0.444], ["Ni", "2b", 0.5, 0, 0.782]], "relaxed_in": "r²SCAN", "starting_structure": "a calculated one from the Alexandria database"}, "values": {"mean_charges_e": {"Mn": 0.59, "Ni": -0.12}, "charges_of_unlike_sites_e": {"Ni1": -0.12, "Ni2": -0.14, "Ni3": -0.06, "Ni4": -0.24, "Ni5": -0.02}, "mean_basin_volumes_Å3": {"Mn": 10.2, "Ni": 11.2}}, "ground_state": {"method": "r²SCAN", "program": "our DFT code", "energy_above_hull_meV_per_atom": 87, "magnetic_order": "ferromagnetic"}, "notes_on_the_results": {"notes": ["The remaining notes are on the crystal's structure and ground state.", "Another structure of this formula, one from Alexandria in space group Cmmm, lies 81 meV per atom below the crystal."]}, "run_times": {"this_property": ["Our DFT code, r²SCAN single point with Bader charges (6 atoms, 1,280 k-points, spin-polarised): 2.9 min on 4 vCPUs (AMD EPYC)."]}}